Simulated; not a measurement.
{"formula": "CuMnSbO6", "space_group": "P4_2nm", "property": "orbital make-up of the electronic states", "method": {"name": "r²SCAN+U (U = 3 eV on Cu and 1.7 eV on Mn), with Löwdin's projections of the states", "program": "our DFT code", "known_error": "In our tests on eleven compounds of Cr to Ni, VASP's U, which acts on other orbitals than our DFT code's, gave the d states 1 to 9 points more of the valence edge, in one made the lowest empty state another band's, and moved the d states' centre up by up to 0.4 eV and the anion's p down by up to 0.6 in the five where those were compared, while another choice of orbitals often changes a share by 10 to 60% of itself."}, "notes": ["Our DFT code projects the states on free atoms' orbitals, made orthogonal by Löwdin's method, and our own script averages over energy, so counts and shares are approximate.", "A shell's centre is the mean energy of the middle 80% of its filled states, over all its element's atoms, and its marks are the means around their 10% and 90% points. Its count includes its share of the bonds, so a formally empty shell has one too.", "What a shell has below the lowest energy that is counted, as in the 2s bands of N, O and F, is left out, so its count can be short.", "Energies are from the valence-band top, and states are counted down to −12 eV, or −17 for Sb 5s. A shell may have gaps between its marks, so its centre is a mean and needn't be a level. Weight in a distant band can pull a mark far out, and the centre too.", "The U lowers the filled states of the shell that it acts on and raises the empty ones, so these figures depend on its size.", "The shares of the highest filled and the lowest empty state are means over any states that are degenerate with them. Those within 0.3 eV can differ, since a flatter band nearby can outweigh that state.", "The rest of the states lies in shells that aren't named, such as most elements' outer s, or in no orbital, as between the atoms. Most metals' empty p shells aren't projected on, so their neighbours' counts and shares take in part of that weight.", "These states are calculated without spin–orbit coupling, which would split Sb 5p.", "The remaining notes are on the crystal's structure and ground state.", "In our tests on ten oxides and oxychlorides of divalent Cu, the gap in r²SCAN with a U missed measured ones by 0.4 eV on average, and was from 1.0 too narrow to 0.4 too wide.", "r²SCAN+U can choose the wrong magnetic order, or give one to a crystal that really has none.", "Where Cu is beyond divalent, the gap and the moments can be false: r²SCAN with a U gave both to LaCuO₃, whose films are paramagnetic metals (Wang et al., arXiv:2504.07369, 2025)."], "caution": "The crystal's structure or ground state is in some doubt; see the notes after the results.", "structure": {"cell": {"a": 4.518, "c": 8.989}, "sites": [["Cu", "2a", 0, 0, 0], ["Mn", "2a", 0, 0, 0.332], ["Sb", "2a", 0, 0, 0.6674], ["O", "4c", 0.1894, 0.1894, 0.1717], ["O", "4c", 0.1918, 0.1918, 0.495], ["O", "4c", 0.2014, 0.2014, 0.8332]], "relaxed_in": "r²SCAN+U (U = 3 eV on Cu and 1.7 eV on Mn)", "starting_structure": "a calculated one from the Alexandria database"}, "values": {"filled_shells": {"Cu 3d": {"electrons_per_atom": 8.9, "centre_eV": -5.22, "lower_mark_eV": -7.0, "upper_mark_eV": -2.7}, "Mn 3d": {"electrons_per_atom": 4.7, "centre_eV": -4.25, "lower_mark_eV": -6.3, "upper_mark_eV": -1.6}, "Sb 5s": {"electrons_per_atom": 0.7, "centre_eV": -8.45, "lower_mark_eV": -9.0, "upper_mark_eV": -5.1}, "Sb 5p": {"electrons_per_atom": 1.0, "centre_eV": -5.13, "lower_mark_eV": -7.0, "upper_mark_eV": -2.5}, "O 2p": {"electrons_per_atom": 5.0, "centre_eV": -3.03, "lower_mark_eV": -6.4, "upper_mark_eV": -0.8}}, "shares_within_0.3_eV_of_the_valence_band_top_percent": {"O 2p": 98, "Mn 3d": 1, "the rest": 1}, "shares_within_0.3_eV_of_the_conduction_band_bottom_percent": {"Cu 3d": 43, "O 2p": 38, "Mn 3d": 11, "Sb 5s": 1, "Sb 5p": 1, "the rest": 7}, "shares_of_the_highest_filled_state_percent": {"O 2p": 99}, "shares_of_the_lowest_empty_state_percent": {"Cu 3d": 41, "O 2p": 34, "Mn 3d": 14, "Sb 5s": 2, "the rest": 9}}, "ground_state": {"method": "r²SCAN+U", "program": "our DFT code", "energy_above_hull_meV_per_atom": 61, "magnetic_order": "antiferromagnetic"}, "notes_on_the_results": {"notes": ["The remaining notes are on the crystal's structure and ground state.", "In its magnetic order, a distortion shifts atoms by up to 0.02 Å, which is averaged out in the structure that is given."]}, "run_times": {"this_property": ["Our DFT code, r²SCAN+U single point with density of states (36 atoms, 112 k-points, 588-point k-mesh for the density of states, spin-polarised): 5.1 min on 16 vCPUs (AMD EPYC)."]}}